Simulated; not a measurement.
{"formula": "V4ZnGeC2", "space_group": "P-6m2", "property": "electric field gradients and quadrupole couplings", "method": {"name": "r²SCAN", "program": "dft", "known_error": "In our tests on 74 crystals, 83 quadrupole couplings of various elements lay typically 10% from the measured ones, and within 25% four times in five, though small ones can be far off."}, "notes": ["The gradients are for atoms at rest. Vzz is the tensor's principal value of largest size. A coupling is the size of eQVzz/h, for the isotope's tabulated quadrupole moment Q (Stone, IAEA, INDC(NDS)-0833, 2021). A site's number counts its element's sites in the structure's order."], "caution": "Some of these results are doubtful; see the notes after them.", "structure": {"cell": {"a": 2.951, "c": 12.525}, "sites": [["V", "2g", 0, 0, 0.3422], ["V", "2h", "1/3", "2/3", 0.171], ["Zn", "1a", 0, 0, 0], ["Ge", "1d", "1/3", "2/3", 0.5], ["C", "2i", "2/3", "1/3", 0.2539]], "relaxed_in": "r²SCAN", "starting_structure": "a calculated one from the Open Quantum Materials Database"}, "values": {"sites": {"V1": {"Vzz_1e21_V_per_m2": 0.55, "asymmetry": 0.0, "Vzz_axis": "along c", "isotope": "51V", "quadrupole_coupling_size_MHz": 0.69, "highest_NQR_line_MHz": 0.148}, "V2": {"Vzz_1e21_V_per_m2": 1.52, "asymmetry": 0.0, "Vzz_axis": "along c", "isotope": "51V", "quadrupole_coupling_size_MHz": 1.92, "highest_NQR_line_MHz": 0.411}, "Zn": {"Vzz_1e21_V_per_m2": -6.83, "asymmetry": 0.0, "isotope": "67Zn", "quadrupole_coupling_size_MHz": 20.1, "highest_NQR_line_MHz": 6.04}, "Ge": {"Vzz_1e21_V_per_m2": -18.2, "asymmetry": 0.0, "isotope": "73Ge", "quadrupole_coupling_size_MHz": 86.1, "highest_NQR_line_MHz": 14.3}, "C": {"Vzz_1e21_V_per_m2": 0.11, "asymmetry": 0.0}}}, "ground_state": {"method": "r²SCAN", "program": "dft", "energy_above_hull_meV_per_atom": 37, "magnetic_order": "none"}, "notes_on_the_results": {"notes": ["By Löwdin's projections, V1's d orbitals hold 3.95 electrons, and dxy + dx²−y² − (dxz + dyz)/2 − dz² is −0.03, with z along the axis of Vzz; V2's d orbitals hold 3.97 electrons, and dxy + dx²−y² − (dxz + dyz)/2 − dz² is −0.04, with z along the axis of Vzz. These counts move charge from anions to cations, so they compare only between sites with like neighbours, and to about 0.03 electron. A positive imbalance makes Vzz more positive, but uneven p orbitals, which aren't counted, often outweigh it.", "At Zn, Ge and C, a coarser mesh of k-points may change the gradient by up to a quarter, or by 0.04 × 10²¹ V/m² where it is small."]}, "run_times": {"this_property": ["r²SCAN single point with electric field gradients (8 atoms, 5,488 k-points): 22 s on 16 vCPUs (AMD EPYC).", "r²SCAN single point with electric field gradients (8 atoms, 2,420 k-points): 33 s on 4 vCPUs (AMD EPYC).", "r²SCAN single point (8 atoms, 1,156 k-points): 26 s on 4 vCPUs (AMD EPYC).", "Together these used 9.8 vCPU-minutes."]}}